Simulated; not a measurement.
{"formula": "GaS", "space_group": "P6_3/mmc", "property": "the elastic constants, and the bulk, shear and Young's moduli", "method": {"name": "small strains, starting from the crystal as relaxed in MS2", "program": "VASP 6.6.1", "run_in": "MS2", "as_run": ["VASP strained the relaxed crystal, in MS2."], "by_quantity": ["bulk modulus: MS2, Hill's mean"], "in_general": "The cell is strained slightly along each independent direction, its atoms are relaxed, and the elastic constants are read from the stresses, in the ground state's own method and magnetic order. The moduli are Hill's means for a dense polycrystal at 0 K. They say how a perfect crystal gives at first, and nothing of when it yields or breaks. Our DFT code, VASP or ABINIT gives the forces and stresses, and our own scripts fit the constants to them. Outside our DFT code they also relax the atoms, and they correct VASP's stress for its cutoff."}, "notes": ["VASP strained the relaxed crystal, in MS2."], "caution": "Some of these results are doubtful; see the notes after them.", "structure": {"cell": {"a": 3.581, "c": 16.712}, "sites": [["Ga", "4f", "1/3", "2/3", 0.1768], ["S", "4f", "1/3", "2/3", 0.6122]], "relaxed_in": "MS2", "starting_structure": "a measured one from the Crystallography Open Database"}, "values": {"bulk_modulus_in_GPa": 17, "shear_modulus_in_GPa": 12, "Young's_modulus_in_GPa": 29}, "notes_on_the_results": {"notes": ["Elastic constants in GPa (atoms relaxed under strains of about 1%, x along a and y in the plane of a and b): C₁₁ = 111, C₁₂ = 27.0, C₁₃ = 2.0, C₃₃ = 1.6, C₄₄ = 1.7.", "A polycrystal, by Hill's mean: bulk modulus 16.6 GPa, shear modulus 12.1 GPa, Young's modulus 29.2 GPa, Poisson's ratio 0.21. The crystal is so anisotropic that the mean is only a rough guide, since Reuss's and Voigt's bounds put the bulk modulus between 1.6 and 31.7 GPa and the shear modulus between 2.4 and 21.8 GPa."]}, "run_times": {"this_calculation": ["The learned potential PET-OMat, finite-difference Hessian to precondition DFT's relaxation, 5 runs (8 atoms): 8 to 10 s each on 4 vCPUs (AMD EPYC), summing to 48 s.", "VASP, MS2 relaxation in a fixed cell for the elastic constants, 5 runs (8 atoms, 128 k-points): from 3.2 min (2 steps) to 16 min (7 steps) on 16 vCPUs, summing to 46 min.", "Together these used 12 vCPU-hours."]}}